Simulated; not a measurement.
{"formula": "Sr3LaBi3", "space_group": "P2_13", "property": "orbital make-up of the electronic states", "method": {"name": "r²SCAN+rVV10, with Löwdin's projections of the states", "program": "our DFT code", "known_error": "In our tests on 61 crystals, our DFT code and VASP agreed within 0.05 eV on a centre and 1 point on a share nine times in ten, but another choice of orbitals often changes a share by 10 to 60% of itself, and typically moves a centre by 0.1 eV, or by 0.3 for an early metal's d and 0.7 for a metal's p."}, "notes": ["Our DFT code projects the states on free atoms' orbitals, made orthogonal by Löwdin's method, and our own script averages over energy, so counts and shares are approximate.", "A shell's centre is the mean energy of the middle 80% of its filled states, over all its element's atoms, and its marks are the means around their 10% and 90% points. Its count includes its share of the bonds, so a formally empty shell has one too.", "Energies are from the valence-band top, and states are counted down to −12 eV, or −17 for La 5d, Bi 6s and Bi 6p. A shell may have gaps between its marks, so its centre is a mean and needn't be a level. Weight in a distant band can pull a mark far out, and the centre too.", "The shares of the highest filled and the lowest empty state are means over any states that are degenerate with them. Those within 0.3 eV can differ, since a flatter band nearby can outweigh that state.", "The rest of the states lies in shells that aren't named, such as most elements' outer s, or in no orbital, as between the atoms. Most metals' empty p shells aren't projected on, so their neighbours' counts and shares take in part of that weight.", "The empty d shell of Sr is projected on for the shares, and not for the counts.", "The d shells of Sr and La are wide enough to take in part of the neighbours' states, so their weight in the filled states can be too high.", "The f shell of La is empty in the free atom, so its count is mixed in from other states, and its weight in the filled states depends much on the projection.", "r²SCAN puts the empty f levels of La too low, so their share of the lowest empty states can be too high.", "These states are calculated without spin–orbit coupling, which would split Bi 6p, and could mix or swap the make-up of the band edges.", "The remaining notes are on the crystal's structure and ground state.", "The ground state's band edges weren't searched for again with spin–orbit coupling, so its gap with that may be too wide. The ground state's two gaps alone don't show whether spin–orbit coupling has inverted the bands.", "Without spin–orbit coupling, the gap in r²SCAN+rVV10 of a compound of Pb, Bi or Po can be far wider than the real one, as it is in PbTe and Bi₂Te₃.", "With spin–orbit coupling a gap in r²SCAN+rVV10 is usually too narrow, unless the bands are inverted, so it needn't be nearer the real one than the gap without."], "structure": {"cell": {"a": 10.04}, "sites": [["Sr", "4a", 0.0709, 0.0709, 0.0709], ["Sr", "4a", 0.574, 0.574, 0.574], ["Sr", "4a", 0.8174, 0.8174, 0.8174], ["La", "4a", 0.3187, 0.3187, 0.3187], ["Bi", "12b", 0.0054, 0.25, 0.3801]], "relaxed_in": "r²SCAN+rVV10", "starting_structure": "a guess, made by putting other elements into another crystal's structure, and relaxing or resizing it with learned potentials"}, "values": {"filled_shells": {"La 5d": {"electrons_per_atom": 2.0, "centre_eV": null, "lower_mark_eV": null, "upper_mark_eV": -0.8}, "La 4f": {"electrons_per_atom": 0.2, "centre_eV": -1.04, "lower_mark_eV": -2.8, "upper_mark_eV": -0.4}, "Bi 6s": {"electrons_per_atom": 1.8, "centre_eV": -10.1, "lower_mark_eV": -10.3, "upper_mark_eV": -9.9}, "Bi 6p": {"electrons_per_atom": 4.5, "centre_eV": -1.55, "lower_mark_eV": -2.7, "upper_mark_eV": -0.7}}, "shares_within_0.3_eV_of_the_valence_band_top_percent": {"Bi 6p": 73, "Sr 4d": 12, "La 5d": 7, "La 4f": 5, "the rest": 3}, "shares_within_0.3_eV_of_the_conduction_band_bottom_percent": {"La 5d": 49, "Sr 4d": 36, "Bi 6p": 4, "La 4f": 4, "Bi 6s": 1, "the rest": 7}, "shares_of_the_highest_filled_state_percent": {"Bi 6p": 82, "La 4f": 8, "Sr 4d": 4, "La 5d": 4, "the rest": 3}, "shares_of_the_lowest_empty_state_percent": {"La 5d": 52, "Sr 4d": 41, "La 4f": 2, "Bi 6p": 2, "Bi 6s": 1, "the rest": 2}}, "ground_state": {"method": "r²SCAN+rVV10", "program": "our DFT code", "energy_above_hull_meV_per_atom": 0, "magnetic_order": "none"}, "notes_on_the_results": {"notes": ["Part of La 5d lies far down, among the s bands, which pull its lower mark down to −6.7 eV, and can pull its centre too, which comes out at −1.81 eV, so neither is given as a value."]}, "run_times": {"this_property": ["Our DFT code, r²SCAN+rVV10 single point with density of states, 2 runs (28 atoms, 3×3×3 k-mesh, 6×6×6 k-mesh for the density of states): 1.9 to 5.1 min each on 16 vCPUs.", "Of these, the runs added for the analysis of the shells (methods run: r²SCAN+rVV10) used 30 vCPU-minutes.", "Of these, the runs added for the analysis of the band edges (methods run: r²SCAN+rVV10) used 82 vCPU-minutes.", "A calculation may also rest on runs that weren't added for it."]}}